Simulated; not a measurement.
{"formula": "HoP5O14", "space_group": "C2/c", "property": "Bader charges", "method": {"name": "r²SCAN, with Bader's analysis of the density", "program": "our DFT code", "known_error": "In our tests on ten compounds of lanthanides with 4f in the core, our DFT code's charge on the lanthanide was 0.03 to 0.08 e higher than VASP's, and no other element's differed by more."}, "notes": ["Sites are numbered by element in the order of the structure's list, and are given only where an element's atoms differ by 0.05 e or more.", "A Bader charge is not an oxidation state: in a salt it's usually smaller, and in an alloy it also counts how the atoms share the space.", "Our own script averages the atoms' charges, and gives any maximum of the density on a bond between two like atoms of a non-metal or metalloid to those atoms.", "The remaining notes are on the crystal's structure and ground state.", "Ho is calculated as trivalent, with its 4f electrons held in the core, so their moment and levels are left out. Its PAW file is pslibrary's, regenerated with an added f projector that was set by agreement with VASP.", "The gap in r²SCAN is usually too narrow, but the 4f levels that are left out, above all Pr's and Tb's, can really lie inside a wide gap, and make the real one narrower still."], "structure": {"cell": {"a": 12.886, "b": 12.769, "c": 12.414, "beta": 91.38}, "sites": [["Ho", "4e", 0, 0.0198, 0.25], ["Ho", "4e", 0, 0.4686, 0.25], ["P", "8f", 0.0242, 0.3495, 0.5335], ["P", "8f", 0.1458, 0.0337, 0.9993], ["P", "8f", 0.149, 0.1686, 0.6031], ["P", "8f", 0.1766, 0.2482, 0.2601], ["P", "8f", 0.1824, 0.3638, 0.8908], ["O", "8f", 0.0245, 0.3994, 0.4268], ["O", "8f", 0.0601, 0.4038, 0.6332], ["O", "8f", 0.0771, 0.0652, 0.0877], ["O", "8f", 0.0861, 0.2402, 0.5223], ["O", "8f", 0.0897, 0.1285, 0.6931], ["O", "8f", 0.0916, 0.3023, 0.944], ["O", "8f", 0.112, 0.0378, 0.8857], ["O", "8f", 0.1147, 0.1547, 0.2845], ["O", "8f", 0.1276, 0.349, 0.2316], ["O", "8f", 0.1527, 0.4521, 0.8216], ["O", "8f", 0.1936, 0.0826, 0.5266], ["O", "8f", 0.2429, 0.2735, 0.8355], ["O", "8f", 0.2448, 0.2374, 0.6363], ["O", "8f", 0.2493, 0.3973, 0.9926]], "relaxed_in": "r²SCAN", "starting_structure": "a measured one from the Crystallography Open Database"}, "values": {"mean_charges_e": {"Ho": 2.41, "P": 3.88, "O": -1.56}, "charges_of_unlike_sites_e": {"O1": -1.54, "O2": -1.54, "O3": -1.55, "O4": -1.59, "O5": -1.52, "O6": -1.59, "O7": -1.52, "O8": -1.53, "O9": -1.53, "O10": -1.52, "O11": -1.59, "O12": -1.6, "O13": -1.6, "O14": -1.59}, "mean_basin_volumes_Å3": {"Ho": 12.5, "P": 2.9, "O": 16.1}}, "ground_state": {"method": "r²SCAN", "program": "our DFT code", "energy_above_hull_meV_per_atom": 0, "magnetic_order_without_4f_moments": "none"}, "run_times": {"this_property": ["Our DFT code, r²SCAN single point with Bader charges (80 atoms, 36 k-points): 42 s on 16 vCPUs (AMD EPYC)."]}}